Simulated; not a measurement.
{"formula": "Cd4TeSe3", "space_group": "Pmm2", "property": "electric field gradients and quadrupole couplings", "method": {"name": "r²SCAN+rVV10", "program": "dft", "known_error": "In our tests on 74 crystals, 83 quadrupole couplings of various elements lay typically 10% from the measured ones, and within 25% four times in five, though small ones can be far off."}, "notes": ["The gradients are for atoms at rest. Vzz is the tensor's principal value of largest size. A site's number counts its element's sites in the structure's order.", "Spin–orbit coupling is left out, which can move the gradients at and beside Te. In our tests it moved some heavy elements' by next to nothing, and Bi's in Bi₂Se₃ by over half.", "The remaining notes are on the crystal's structure and ground state.", "Without spin–orbit coupling, a narrow gap in r²SCAN+rVV10 of a compound of Sb, Te, Hg or Tl can be too wide as well as too narrow.", "With spin–orbit coupling a gap in r²SCAN+rVV10 is usually too narrow, so it needn't be nearer the real one than the gap without."], "caution": "Some of these results are doubtful; see the notes after them.", "structure": {"cell": {"a": 4.392, "b": 8.785, "c": 6.19}, "sites": [["Cd", "1a", 0, 0, 0], ["Cd", "1b", 0, 0.5, 0.0378], ["Cd", "2h", 0.5, 0.2617, 0.5376], ["Te", "1c", 0.5, 0, 0.2791], ["Se", "1d", 0.5, 0.5, 0.2778], ["Se", "2g", 0, 0.2586, 0.7787]], "relaxed_in": "r²SCAN+rVV10", "starting_structure": "a calculated one from the Materials Project"}, "values": {"sites": {"Cd1": {"Vzz_1e21_V_per_m2": -1.39, "asymmetry": 0.29, "Vzz_axis": "along b"}, "Cd2": {"Vzz_1e21_V_per_m2": -0.58, "asymmetry": 0.88, "Vzz_axis": "along a"}, "Cd3": {"Vzz_1e21_V_per_m2": 0.82, "asymmetry": 0.22, "Vzz_axis": "towards a neighbouring Te"}, "Te": {"Vzz_1e21_V_per_m2": -6.13, "asymmetry": 0.7}, "Se1": {"Vzz_1e21_V_per_m2": -2.74, "asymmetry": 0.18}, "Se2": {"Vzz_1e21_V_per_m2": -2.37, "asymmetry": 0.08}}}, "ground_state": {"method": "r²SCAN+rVV10", "program": "dft", "energy_above_hull_meV_per_atom": 8, "magnetic_order": "none"}, "notes_on_the_results": {"notes": ["Where the asymmetry is near 1, Vzz's sign and axis say little."]}, "run_times": {"this_property": ["r²SCAN+rVV10 single point with electric field gradients (8 atoms, 144 k-points): 14 s on 4 vCPUs (AMD EPYC)."]}}